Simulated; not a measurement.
{"formula": "Sc2Ti4Sn3C3", "space_group": "C2/c", "property": "orbital make-up of the electronic states", "method": {"name": "r²SCAN, with Löwdin's projections of the states", "program": "our DFT code", "known_error": "In our tests on 61 crystals, our DFT code and VASP agreed within 0.05 eV on a centre and 1 point on a share nine times in ten, but another choice of orbitals often changes a share by 10 to 60% of itself, and typically moves a centre by 0.1 eV, or by 0.3 for an early metal's d and 0.7 for a metal's p."}, "notes": ["Our DFT code projects the states on free atoms' orbitals, made orthogonal by Löwdin's method, and our own script averages over energy, so counts and shares are approximate.", "A shell's centre is the mean energy of the middle 80% of its filled states, over all its element's atoms, and its marks are the means around their 10% and 90% points. Its count includes its share of the bonds, so a formally empty shell has one too.", "Energies are from the Fermi level, and states are counted down to −17 eV. A shell may have gaps between its marks, so its centre is a mean and needn't be a level. Weight in a distant band can pull a mark far out, and the centre too.", "Densities of states are of both spins, and are converged to about 5%, except beside narrow peaks and in dips. Those at the Fermi level are averaged over about 0.1 eV, so beside a steep edge they take in its tail.", "The rest of the states lies in shells that aren't named, such as most elements' outer s, or in no orbital, as between the atoms. Most metals' empty p shells aren't projected on, so their neighbours' counts and shares take in part of that weight.", "The d shell of Sc is wide enough to take in part of the neighbours' states, so its weight in the filled states and at the Fermi level can be too high.", "These states are calculated without spin–orbit coupling, which would split Sn 5p."], "structure": {"cell": {"a": 9.694, "b": 5.597, "c": 14.407, "beta": 103.03}, "sites": [["Sc", "8f", 0.0507, 0.0808, 0.9114], ["Ti", "8f", 0.1096, 0.412, 0.0773], ["Ti", "8f", 0.2264, 0.4195, 0.4227], ["Sn", "4e", 0, 0.5608, 0.25], ["Sn", "8f", 0.1786, 0.0951, 0.2512], ["C", "4c", 0.25, 0.25, 0], ["C", "8f", 0.0873, 0.2619, 0.4999]], "relaxed_in": "r²SCAN", "starting_structure": "a calculated one from the Open Quantum Materials Database"}, "values": {"filled_shells": {"Sc 3d": {"electrons_per_atom": 1.9, "centre_eV": null, "lower_mark_eV": null, "upper_mark_eV": -0.5}, "Ti 3d": {"electrons_per_atom": 2.8, "centre_eV": -2.37, "lower_mark_eV": null, "upper_mark_eV": -0.4}, "Sn 5s": {"electrons_per_atom": 1.5, "centre_eV": -7.54, "lower_mark_eV": -10.3, "upper_mark_eV": -3.1}, "Sn 5p": {"electrons_per_atom": 2.9, "centre_eV": null, "lower_mark_eV": null, "upper_mark_eV": -1.3}, "C 2p": {"electrons_per_atom": 3.4, "centre_eV": -3.21, "lower_mark_eV": -4.5, "upper_mark_eV": -2.3}}, "states_at_the_fermi_level_per_eV_per_atom": 0.35, "mean_states_per_eV_per_atom_in_ranges_from_the_fermi_level": {"−1.5 to 0 eV": 0.33, "−0.3 to 0 eV": 0.36, "0 to 0.3 eV": 0.35, "0 to 1.5 eV": 0.59}, "shares_at_the_fermi_level_percent": {"Ti 3d": 62, "Sc 3d": 17, "Sn 5p": 12, "C 2p": 3, "Sn 5s": 1, "the rest": 4}, "states_at_the_fermi_level_per_eV_per_atom_of_its_element": {"Sc 3d": 0.36, "Ti 3d": 0.65, "Sn 5s": 0.021, "Sn 5p": 0.17, "C 2p": 0.041}}, "ground_state": {"method": "r²SCAN", "program": "our DFT code", "energy_above_hull_meV_per_atom": 39, "magnetic_order": "none"}, "notes_on_the_results": {"notes": ["Part of Sc 3d lies far down, among the s bands, which pull its lower mark down to −7.6 eV, and can pull its centre too, which comes out at −2.50 eV, so neither is given as a value.", "Part of Sn 5p lies far down, among the s bands, which pull its lower mark down to −7.7 eV, and can pull its centre too, which comes out at −3.19 eV, so neither is given as a value.", "Part of Ti 3d lies far down, among the s bands, which pull its lower mark down to −6.3 eV, so that isn't given as a value.", "Within 1.5 eV of the Fermi level the density of states, per eV and atom and averaged over about 0.1 eV, is highest (0.81) at +1.20 eV. Within 1.5 eV of the Fermi level it is lowest (0.16) at −1.35 eV."]}, "run_times": {"this_property": ["Our DFT code, r²SCAN single point with density of states (24 atoms, 8×8×8 k-mesh, 14×14×14 k-mesh for the density of states): 5.9 min on 16 vCPUs (AMD EPYC)."]}}